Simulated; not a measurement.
{"material": "amorphous Ta₀.₇Ca₀.₃O₂.₀₅ on monolayer WS₂", "family": "amorphous insulators on monolayer channels", "design": {"channel": "WS2", "host": "Ta", "guest": "Ca", "share": 0.3, "nitrogen": 0}, "what": "one periodic stack of amorphous Ta₀.₇Ca₀.₃O₂.₀₅ and monolayer WS₂, with two interfaces", "formula": "Ca11Ta26W12H8O80S24", "method": "A stack is periodic, with one perfect trigonal prismatic sheet of 12 formula units between the two faces of a film of the insulator. The film was melted and quenched alone by the learned potential PET-MAD, with every mass set to 25 u, and four hydrogens on each face, which extra anions balance (two H₂O in an oxide). Restraints kept it within 21 Å, the anions apart, and each hydrogen on an anion near its face. That potential, with D3's dispersion, laid the sheet on the film and set the stack's height. Then r²SCAN+rVV10 relaxed its atoms for up to about eight steps at Γ, and r²SCAN at one other k-point lined up the sheet and the film's middle by the potentials at their atoms. The insulator's edges are medians over 6 cells of the glass alone, which PET-MAD quenched and r²SCAN relaxed. They are from PBE0 with 1/ε∞ of exact exchange, in one snapshot of PET-MAD's zero-point and 300 K vibrations. The sheet is cut from the 2H crystal, as r²SCAN+rVV10 relaxes that. Its edges are the free sheet's in HSE06, each moved as spin–orbit coupling moves r²SCAN's. The code is our DFT code, but for the crystal, the spin–orbit shifts and the glass's ε∞, which are VASP's.", "check_against_measurements": {"summary": "This method failed its check, against 20 barriers for holes by photoemission on MoS₂ and WS₂ of one or more layers. A change of insulator was 1.31 eV off (root mean square), where 0.5 was allowed and predicting no change gives 1.28. The values were 1.0 eV off, and the worst, one each of TiO₂ and ZnO, 2.5 eV. Three changes of channel on silica were 0.95 eV off, against 0.57. Six conduction edges by internal photoemission were from 0.4 eV too low to 1.4 eV too high. These figures are from before hydrogen was tethered to the anions in the melt. The channel's gap, which the barrier for electrons subtracts, is unchecked, as are the density, the permittivity and the bonds.", "properties": {}}, "caveats": ["The barriers rest on the dipoles of the film's faces, which the potential and the assumed amount of hydrogen set, and the standard errors leave that out. The potential feels no long-range field, and nothing keeps a film unpolarised. So a stack's barriers are for the film's middle, between faces whose own can differ by 2 eV. An insulator that is grown on a sheet may meet it quite differently, and its screening of the sheet's gap isn't included.", "A stack has a gap if r²SCAN gives it over 0.3 eV at its one k-point. The others are averaged in, and the mean is unsound if they are the majority.", "By our own rule, a cell is partly crystallised if its cations' strongest Bragg peak is over half a perfect crystal's. Glassy ones have 0.15 to 0.4 of it, and some lie between.", "The hybrid's gaps of these glasses can miss those of real films by about 2 eV either way. Silica's is 9.9 eV against a measured 8.9 (Afanas'ev and Stesmans, 2000).", "The quick quench leaves defects in some films, such as molecules of water, or silicon with under four anions."], "this_stack": {"electron_barrier_ev": 1.483, "hole_barrier_ev": 2.45, "r2scan_gap_at_one_k_point_ev": 2.417}, "mean_of_all_stacks": {"electron_barrier_ev": 1.362, "hole_barrier_ev": 2.572, "percent_with_a_gap": 100.0}, "partly_crystallised": false, "strongest_bragg_peak_of_the_cations": 0.224, "closest_pair_across_without_hydrogen": {"atoms": "S–O", "angstrom": 2.81}, "hydrogens_on_no_anion": 0, "quench_ps": 14.4, "structure_from_learned_potential": {"lattice_angstrom": [[10.97, 0.0, 0.0], [-5.485, 9.5, 0.0], [0.0, 0.0, 24.024]], "sites_fractional": [["W", 0.17, 0.6385, 0.0699], ["S", 0.8378, 0.3072, 0.0065], ["S", 0.8381, 0.3071, 0.1365], ["W", 0.3376, 0.9738, 0.0705], ["S", 0.0038, 0.6401, 0.0055], ["S", 0.0066, 0.6418, 0.1356], ["W", 0.1719, 0.141, 0.0714], ["S", 0.8376, 0.8068, 0.0058], ["S", 0.839, 0.8093, 0.1357], ["W", 0.3384, 0.4737, 0.0717], ["S", 0.006, 0.1412, 0.006], ["S", 0.0051, 0.1409, 0.1361], ["W", 0.5045, 0.8068, 0.0711], ["S", 0.1722, 0.4725, 0.0056], ["S", 0.1712, 0.4749, 0.136], ["W", 0.5056, 0.3079, 0.0719], ["S", 0.1714, 0.9748, 0.0059], ["S", 0.1717, 0.9734, 0.1358], ["W", 0.6723, 0.6415, 0.0715], ["S", 0.3398, 0.3079, 0.0072], ["S", 0.3385, 0.3071, 0.137], ["W", 0.8386, 0.9747, 0.071], ["S", 0.5053, 0.6396, 0.0067], ["S", 0.505, 0.6418, 0.1363], ["W", 0.6713, 0.1403, 0.0715], ["S", 0.338, 0.807, 0.0055], ["S", 0.3348, 0.8047, 0.1341], ["W", 0.8394, 0.4746, 0.0715], ["S", 0.5057, 0.1422, 0.0062], ["S", 0.5035, 0.1389, 0.1357], ["W", 0.0046, 0.8073, 0.0708], ["S", 0.6729, 0.4742, 0.0073], ["S", 0.6735, 0.4756, 0.1363], ["W", 0.0053, 0.3071, 0.0711], ["S", 0.6711, 0.9737, 0.0067], ["S", 0.6709, 0.9738, 0.1363], ["O", 0.478, 0.7438, 0.3022], ["O", 0.4344, 0.9956, 0.3345], ["O", 0.9986, 0.0602, 0.7006], ["O", 0.4532, 0.9324, 0.2342], ["O", 0.8536, 0.6741, 0.2454], ["Ca", 0.5376, 0.871, 0.6924], ["Ca", 0.5338, 0.9462, 0.5423], ["O", 0.3596, 0.5373, 0.8339], ["Ta", 0.0568, 0.6282, 0.5439], ["Ta", 0.8357, 0.8764, 0.5798], ["O", 0.8556, 0.435, 0.2774], ["O", 0.2327, 0.9939, 0.4271], ["Ta", 0.7371, 0.2198, 0.4379], ["O", 0.8564, 0.5281, 0.555], ["Ta", 0.2518, 0.6438, 0.4435], ["O", 0.4517, 0.7574, 0.61], ["O", 0.2982, 0.1872, 0.7738], ["Ta", 0.9712, 0.565, 0.8399], ["O", 0.0994, 0.6371, 0.6259], ["O", 0.9625, 0.0897, 0.5529], ["O", 0.0614, 0.6249, 0.4642], ["O", 0.143, 0.2063, 0.4575], ["O", 0.3357, 0.4241, 0.7362], ["O", 0.9889, 0.4363, 0.878], ["Ta", 0.3523, 0.5747, 0.5853], ["O", 0.3731, 0.8404, 0.4713], ["Ta", 0.4372, 0.144, 0.7464], ["O", 0.3932, 0.6126, 0.4234], ["O", 0.7149, 0.6791, 0.5853], ["Ta", 0.7514, 0.8548, 0.454], ["O", 0.7564, 0.9328, 0.6405], ["Ta", 0.122, 0.3104, 0.3926], ["O", 0.5796, 0.2997, 0.2514], ["Ta", 0.6968, 0.5554, 0.8445], ["O", 0.8604, 0.638, 0.7733], ["O", 0.1222, 0.8538, 0.7341], ["O", 0.4201, 0.0308, 0.5893], ["O", 0.2223, 0.489, 0.6469], ["O", 0.7518, 0.0577, 0.7457], ["Ca", 0.1985, 0.2586, 0.6688], ["O", 0.1764, 0.6786, 0.2663], ["O", 0.004, 0.1899, 0.3345], ["O", 0.7456, 0.1187, 0.887], ["Ta", 0.3722, 0.961, 0.4123], ["O", 0.6736, 0.9655, 0.4185], ["O", 0.5779, 0.4518, 0.7754], ["Ta", 0.2579, 0.8324, 0.7707], ["O", 0.5585, 0.5357, 0.2567], ["O", 0.4267, 0.294, 0.5358], ["O", 0.4739, 0.5618, 0.5315], ["O", 0.8944, 0.8444, 0.4996], ["O", 0.3788, 0.0124, 0.807], ["Ca", 0.3935, 0.4027, 0.4624], ["O", 0.4213, 0.2435, 0.6789], ["O", 0.9796, 0.6649, 0.3533], ["O", 0.2208, 0.667, 0.7252], ["O", 0.5318, 0.1271, 0.4374], ["O", 0.8927, 0.9496, 0.3953], ["O", 0.7616, 0.4139, 0.8232], ["O", 0.9794, 0.3805, 0.5557], ["O", 0.7619, 0.1734, 0.6303], ["Ta", 0.0276, 0.5588, 0.3149], ["O", 0.6747, 0.7226, 0.83], ["Ta", 0.819, 0.053, 0.3588], ["O", 0.8744, 0.6352, 0.8849], ["O", 0.572, 0.4739, 0.8983], ["O", 0.2428, 0.6203, 0.5326], ["O", 0.582, 0.6991, 0.7234], ["Ca", 0.6296, 0.1287, 0.2715], ["Ta", 0.8641, 0.11, 0.6849], ["O", 0.3003, 0.3661, 0.3703], ["Ta", 0.5005, 0.7187, 0.8286], ["O", 0.6361, 0.2505, 0.7414], ["O", 0.8066, 0.3996, 0.4268], ["Ta", 0.0528, 0.2681, 0.518], ["O", 0.2692, 0.7589, 0.3759], ["O", 0.1592, 0.7251, 0.8338], ["Ta", 0.7908, 0.3248, 0.5859], ["O", 0.6853, 0.8758, 0.525], ["Ca", 0.8802, 0.2484, 0.8123], ["O", 0.1254, 0.8161, 0.5463], ["Ca", 0.8397, 0.6136, 0.4304], ["Ca", 0.1841, 0.8807, 0.6375], ["Ca", 0.8971, 0.8205, 0.716], ["O", 0.4569, 0.4801, 0.629], ["Ta", 0.7735, 0.4538, 0.7359], ["Ta", 0.712, 0.4978, 0.276], ["Ca", 0.1314, 0.0102, 0.5063], ["O", 0.3162, 0.2898, 0.8825], ["O", 0.6266, 0.3451, 0.5997], ["O", 0.087, 0.2567, 0.8119], ["Ta", 0.5227, 0.5172, 0.7057], ["O", 0.148, 0.4316, 0.4593], ["O", 0.7282, 0.9623, 0.2911], ["O", 0.2126, 0.3518, 0.5591], ["O", 0.7435, 0.1811, 0.356], ["O", 0.5096, 0.8138, 0.8958], ["O", 0.7042, 0.5373, 0.6837], ["O", 0.3892, 0.9787, 0.7037], ["O", 0.216, 0.1019, 0.6031], ["O", 0.4476, 0.8164, 0.7809], ["O", 0.6642, 0.687, 0.42], ["O", 0.9638, 0.86, 0.6233], ["O", 0.1016, 0.4706, 0.3606], ["O", 0.7144, 0.2036, 0.5215], ["Ca", 0.5023, 0.5808, 0.3483], ["Ta", 0.4102, 0.1896, 0.6005], ["Ta", 0.2722, 0.3275, 0.8112], ["O", 0.6446, 0.4888, 0.4851], ["O", 0.6761, 0.5067, 0.3472], ["Ta", 0.6082, 0.4963, 0.557], ["O", 0.9106, 0.2037, 0.4406], ["O", 0.9671, 0.4759, 0.7616], ["O", 0.8701, 0.4363, 0.6666], ["O", 0.0082, 0.3044, 0.6944], ["Ta", 0.0802, 0.5113, 0.6852], ["Ta", 0.3641, 0.8183, 0.2925], ["H", 0.8651, 0.766, 0.25], ["H", 0.4879, 0.2804, 0.2393], ["H", 0.6351, 0.8717, 0.2904], ["H", 0.5411, 0.5695, 0.2221], ["H", 0.7677, 0.1731, 0.921], ["H", 0.6661, 0.0264, 0.8947], ["H", 0.434, 0.8092, 0.9183], ["H", 0.4139, 0.3513, 0.8963]]}, "structure_after_r2scan": {"lattice_angstrom": [[10.97, 0.0, 0.0], [-5.485, 9.5, 0.0], [0.0, 0.0, 24.024]], "sites_fractional": [["W", 0.1949, 0.6255, 0.0668], ["S", 0.8628, 0.2939, 0.0027], ["S", 0.8632, 0.2939, 0.1333], ["W", 0.3625, 0.9604, 0.0679], ["S", 0.0287, 0.6269, 0.0018], ["S", 0.0305, 0.6278, 0.1329], ["W", 0.1964, 0.127, 0.0683], ["S", 0.8634, 0.795, 0.0018], ["S", 0.8636, 0.7957, 0.1322], ["W", 0.3626, 0.4602, 0.0677], ["S", 0.0309, 0.1277, 0.0022], ["S", 0.0293, 0.1271, 0.1333], ["W", 0.529, 0.7937, 0.0673], ["S", 0.1962, 0.459, 0.0017], ["S", 0.1959, 0.4607, 0.1329], ["W", 0.5311, 0.2953, 0.0685], ["S", 0.1966, 0.9614, 0.0024], ["S", 0.1959, 0.9595, 0.1334], ["W", 0.6972, 0.6283, 0.0672], ["S", 0.364, 0.2932, 0.0037], ["S", 0.3634, 0.2944, 0.1338], ["W", 0.8634, 0.9615, 0.0675], ["S", 0.5291, 0.6267, 0.0021], ["S", 0.5299, 0.628, 0.1324], ["W", 0.696, 0.1271, 0.0681], ["S", 0.3619, 0.7941, 0.0022], ["S", 0.3603, 0.7907, 0.1316], ["W", 0.8636, 0.4613, 0.0679], ["S", 0.5295, 0.1283, 0.0028], ["S", 0.5296, 0.1273, 0.1331], ["W", 0.0297, 0.794, 0.0674], ["S", 0.6973, 0.4605, 0.0028], ["S", 0.6986, 0.4638, 0.1332], ["W", 0.03, 0.2935, 0.0677], ["S", 0.6961, 0.9603, 0.0028], ["S", 0.6956, 0.9598, 0.1332], ["O", 0.4741, 0.7508, 0.3039], ["O", 0.4279, 0.9993, 0.3346], ["O", 0.9938, 0.0665, 0.7002], ["O", 0.4442, 0.9347, 0.2338], ["O", 0.8498, 0.6835, 0.2482], ["Ca", 0.5293, 0.8836, 0.6911], ["Ca", 0.5281, 0.9556, 0.5401], ["O", 0.3409, 0.5402, 0.8271], ["Ta", 0.0491, 0.6336, 0.5447], ["Ta", 0.8303, 0.8824, 0.5817], ["O", 0.8619, 0.4454, 0.2856], ["O", 0.2275, 0.002, 0.4283], ["Ta", 0.7323, 0.2253, 0.4383], ["O", 0.8483, 0.5324, 0.5552], ["Ta", 0.2423, 0.6439, 0.4433], ["O", 0.4513, 0.7692, 0.6086], ["O", 0.2895, 0.192, 0.7794], ["Ta", 0.9649, 0.5696, 0.8393], ["O", 0.0908, 0.643, 0.6264], ["O", 0.9577, 0.0971, 0.5581], ["O", 0.0528, 0.6263, 0.4652], ["O", 0.1371, 0.2106, 0.462], ["O", 0.3196, 0.4159, 0.735], ["O", 0.9861, 0.44, 0.8752], ["Ta", 0.3496, 0.5855, 0.5857], ["O", 0.3638, 0.8431, 0.4704], ["Ta", 0.4354, 0.1602, 0.7508], ["O", 0.3856, 0.6153, 0.4246], ["O", 0.7105, 0.6853, 0.5834], ["Ta", 0.7481, 0.8643, 0.455], ["O", 0.7475, 0.9326, 0.6434], ["Ta", 0.1172, 0.3154, 0.3972], ["O", 0.5911, 0.3153, 0.2518], ["Ta", 0.6803, 0.5381, 0.8468], ["O", 0.8538, 0.6355, 0.7762], ["O", 0.1175, 0.8641, 0.7362], ["O", 0.419, 0.037, 0.592], ["O", 0.2271, 0.5084, 0.6492], ["O", 0.7462, 0.0606, 0.7468], ["Ca", 0.1862, 0.266, 0.6635], ["O", 0.1682, 0.6808, 0.269], ["O", 0.9984, 0.205, 0.3371], ["O", 0.7071, 0.0946, 0.8834], ["Ta", 0.3637, 0.9648, 0.4122], ["O", 0.6713, 0.9758, 0.4196], ["O", 0.5656, 0.4353, 0.7739], ["Ta", 0.2546, 0.8438, 0.773], ["O", 0.5597, 0.54, 0.2603], ["O", 0.4186, 0.2969, 0.5405], ["O", 0.4665, 0.5625, 0.5322], ["O", 0.8933, 0.8579, 0.501], ["O", 0.3791, 0.0246, 0.8093], ["Ca", 0.3938, 0.4042, 0.4632], ["O", 0.4209, 0.2638, 0.6818], ["O", 0.971, 0.6797, 0.355], ["O", 0.2092, 0.6775, 0.7257], ["O", 0.5257, 0.128, 0.4389], ["O", 0.8849, 0.9547, 0.3943], ["O", 0.7553, 0.4079, 0.8221], ["O", 0.9746, 0.3882, 0.5587], ["O", 0.7499, 0.1721, 0.6306], ["Ta", 0.0301, 0.5732, 0.323], ["O", 0.6597, 0.7015, 0.8303], ["Ta", 0.8142, 0.0612, 0.3582], ["O", 0.8574, 0.6219, 0.8872], ["O", 0.5488, 0.4426, 0.8968], ["O", 0.2368, 0.6269, 0.5339], ["O", 0.5479, 0.6874, 0.732], ["Ca", 0.6192, 0.1313, 0.2718], ["Ta", 0.8574, 0.1131, 0.6857], ["O", 0.2937, 0.3676, 0.3735], ["Ta", 0.493, 0.7124, 0.8166], ["O", 0.6355, 0.2526, 0.7392], ["O", 0.8035, 0.4053, 0.4255], ["Ta", 0.0491, 0.2753, 0.5226], ["O", 0.2566, 0.7616, 0.3757], ["O", 0.1506, 0.7349, 0.8348], ["Ta", 0.7848, 0.328, 0.5878], ["O", 0.683, 0.8877, 0.5261], ["Ca", 0.8513, 0.2449, 0.8166], ["O", 0.1191, 0.8217, 0.5473], ["Ca", 0.8309, 0.6178, 0.433], ["Ca", 0.177, 0.8852, 0.6398], ["Ca", 0.897, 0.8266, 0.7201], ["O", 0.457, 0.4929, 0.6298], ["Ta", 0.7671, 0.4561, 0.7353], ["Ta", 0.7185, 0.5094, 0.282], ["Ca", 0.1303, 0.0173, 0.5087], ["O", 0.2772, 0.3001, 0.8853], ["O", 0.6222, 0.3507, 0.6022], ["O", 0.0597, 0.2528, 0.805], ["Ta", 0.5077, 0.5092, 0.7071], ["O", 0.1457, 0.4345, 0.465], ["O", 0.7224, 0.9707, 0.2908], ["O", 0.2049, 0.356, 0.5658], ["O", 0.7343, 0.1847, 0.3565], ["O", 0.5159, 0.8116, 0.8861], ["O", 0.7003, 0.5522, 0.6868], ["O", 0.3811, 0.9978, 0.7054], ["O", 0.2128, 0.104, 0.6066], ["O", 0.4382, 0.8277, 0.7784], ["O", 0.6575, 0.6933, 0.4237], ["O", 0.9565, 0.8639, 0.6254], ["O", 0.1072, 0.4874, 0.371], ["O", 0.7103, 0.2123, 0.5219], ["Ca", 0.4973, 0.586, 0.3495], ["Ta", 0.4071, 0.1941, 0.605], ["Ta", 0.2446, 0.3263, 0.8105], ["O", 0.6344, 0.4857, 0.4861], ["O", 0.6698, 0.5116, 0.3522], ["Ta", 0.6038, 0.5002, 0.5582], ["O", 0.9059, 0.2106, 0.443], ["O", 0.9604, 0.4783, 0.7602], ["O", 0.8629, 0.4415, 0.6653], ["O", 0.0017, 0.3104, 0.6871], ["Ta", 0.0738, 0.5183, 0.6853], ["Ta", 0.3579, 0.8223, 0.2925], ["H", 0.8965, 0.7771, 0.2634], ["H", 0.5059, 0.3045, 0.2354], ["H", 0.6316, 0.8776, 0.29], ["H", 0.5537, 0.5806, 0.2254], ["H", 0.7165, 0.1342, 0.9201], ["H", 0.6389, 0.9933, 0.8867], ["H", 0.4362, 0.8047, 0.9062], ["H", 0.377, 0.3462, 0.8975]]}, "definitions": "The barrier for holes is the channel's valence edge less the insulator's, and that for electrons is the insulator's conduction edge less the channel's. By our own rule, the glass's valence edge passes over one filled level for every 20 anions, which in oxides usually puts it 0.2 to 0.7 eV under the highest, and with nitrogen can put it further. Its conduction edge passes over up to as many empty levels that are spread over fewer than ten atoms.", "run_times": ["r²SCAN and HSE06 on the channel in our DFT code, 2 runs (3 to 12 atoms): 22 to 28 s each on 16 vCPUs (AMD EPYC, Intel Xeon).", "melt, quench and vibrations of the glass with PET-MAD, 6 runs (104 atoms): 1,608 to 1,800 s each on 4 vCPUs (AMD EPYC).", "r²SCAN relaxation of the glass in our DFT code, 6 runs (104 atoms): 127 to 1,175 s each on 16 vCPUs (AMD EPYC, Intel Xeon).", "levels of the glass in our DFT code, once with HSE06 and twice with dielectric-dependent PBE0, 6 runs (104 atoms): 307 to 960 s each on 16 vCPUs (AMD EPYC, Intel Xeon).", "melt and quench of the film with PET-MAD, 16 runs (125 atoms): 1,939 to 2,838 s each on 4 vCPUs (AMD EPYC).", "relaxation of the sheet on the film with PET-MAD and D3, 16 runs (161 atoms): 454 to 661 s each on 4 vCPUs (AMD EPYC).", "r²SCAN+rVV10 relaxation of the stack in our DFT code, 16 runs (161 atoms): 71 to 257 s each on 16 vCPUs (AMD EPYC, Intel Xeon)."]}